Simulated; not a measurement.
{"formula": "LaMnGe3", "space_group": "I4mm", "property": "relaxed structure and formation energy", "method": {"name": "r²SCAN", "program": "dft", "known_error": "On magnetic metals in our tests, it missed measured formation enthalpies by 0.08 eV per atom and volumes by 2% on average. Its competing phases and elements may have used any of our builds. Put on one zero, their energies agreed within 0.13 meV per atom in nine of ten, but about one magnetic run in fifty ended in another state."}, "notes": ["A learned potential took the relaxation's first steps, and DFT finished it. No distortion of lower symmetry was looked for, except any that an order of spins or orbitals brings, so the crystal may be unstable against one.", "The hull is built from a list of measured and predicted phases of these elements, in the same method. Most of those were relaxed by a learned potential and then loosely by DFT, which in a few left the potential's cell as it was.", "In our tests the cohesive energies of 22 transition metals missed by 0.4 eV per atom on average, and a compound carries its elements' errors in proportion.", "The states at the Fermi level are averaged over about 0.1 eV.", "A label such as Ge1 counts that element's sites, in the structure's order.", "The formation energy is relative to double hcp La, antiferromagnetic δ-Mn (lower in r²SCAN than its usual form) and diamond Ge.", "A non-collinear magnetic order, of which none was calculated, may be lower.", "r²SCAN can give a metal moments that are too large, or that the real one lacks, and can choose the wrong order."], "caution": "Some of these results are doubtful; see the notes after them.", "values": {"formation_energy_eV_per_atom": -0.441, "energy_above_hull_meV_per_atom": 115, "cohesive_energy_eV_per_atom": 4.2, "band_gap_eV": 0.0, "states_at_fermi_level_per_eV_per_atom": 0.46, "unenhanced_sommerfeld_coefficient_mJ_per_K2_per_mol_of_atoms": 1.07, "density_g_per_cm3": 6.78, "volume_Å3_per_atom": 20.16, "magnetic_order": "antiferromagnetic", "kind_of_order_is_decided_in_this_method": false, "net_moment_μB_per_formula_unit": 0.0, "dimensions_of_bonding": 3, "is_polar": true, "nearest_neighbours_Å": {"Mn–Ge": 2.4, "La–Ge": 3.25}, "neighbours": {"La": "12 Ge (4 at 3.25, 4 at 3.26 and 4 at 3.46 Å) and 5 Mn (1 at 3.33 and 4 at 3.59 Å)", "Mn": "5 Ge (1 at 2.40 and 4 at 2.45 Å) and 5 La (1 at 3.33 and 4 at 3.59 Å)", "Ge1": "1 Mn at 2.40 Å, 4 Ge at 2.77 Å and 4 La at 3.26 Å", "Ge2": "2 Mn at 2.45 Å (133° apart), 2 Ge at 2.77 Å and 4 La (2 at 3.25 and 2 at 3.46 Å) [4 more Ge at 3.18 Å]"}, "lowest_mixture_of_other_formulas": [{"formula": "LaMn2Ge2", "space_group": "I4/mmm", "share_of_atoms": 0.5, "formation_energy_eV_per_atom": -0.653, "structure_is_from": "the Materials Project"}, {"formula": "La6Ge11", "space_group": "P2_1/c", "share_of_atoms": 0.283, "formation_energy_eV_per_atom": -0.808, "structure_is_from": "the Materials Project"}, {"formula": "Ge", "share_of_atoms": 0.217}], "energy_above_that_mixture_meV_per_atom": 115}, "structure": {"cell": {"a": 4.496, "c": 9.972}, "sites": [["La", "2a", 0, 0, 0], ["Mn", "2a", 0, 0, 0.3334], ["Ge", "2a", 0, 0, 0.5737], ["Ge", "4b", 0, 0.5, 0.2359]], "relaxed_in": "r²SCAN", "before_relaxation": {"source": "a calculated one from the Alexandria database", "space_group": "I4mm", "cell": {"a": 4.423, "c": 10.052}, "sites": [["La", "2a", 0, 0, 0], ["Mn", "2a", 0, 0, 0.3294], ["Ge", "2a", 0, 0, 0.5579], ["Ge", "4b", 0, 0.5, 0.2422]]}}, "notes_on_the_results": {"notes": ["Another structure of this formula, one built by analogy with a form of LaCrGe₃, in space group P6_3/mmc, lies 65 meV per atom below the crystal. That structure has a formation energy of −0.506 eV per atom and 20.1 Å³ per atom, and is listed with 10 atoms in its primitive cell. On its own mesh of k-points, that structure's gap is zero in r²SCAN.", "The relaxed crystal is itself among the listed phases, one built by analogy with a form of LaFeGe₃.", "The magnetic order is undecided, since the lowest states are too close to rank with confidence.", "In its magnetic order, a distortion strains the crystal by up to 0.7% and shifts atoms by up to 0.07 Å, which is averaged out in the structure that is given."]}, "run_times": {"relaxation_and_ground_state": ["The learned potential PET-OMat, first guess at the structure, which DFT may not use (5 atoms): 8 s on 4 vCPUs (AMD EPYC).", "r²SCAN single point, 9 runs: from 9 s (5 atoms, 432 k-points, light settings) to 27 s (10 atoms, 216 k-points, spin-polarised, light settings) on 4 vCPUs (AMD EPYC), summing to 2.7 min.", "r²SCAN single point, 5 runs (spin-polarised): from 12 s (10 atoms, 256 k-points, light settings) to 58 s (20 atoms, 256 k-points) on 16 vCPUs (AMD EPYC), summing to 2.6 min.", "r²SCAN relaxation, 2 runs (5 atoms, 400 k-points): 17 s (5 steps) and 47 s (spin-polarised, 10 steps) on 4 vCPUs (AMD EPYC).", "r²SCAN relaxation, 2 runs (spin-polarised): 25 s (10 atoms, 192 k-points, 6 steps) and 1.7 min (20 atoms, 120 k-points, 8 steps) on 16 vCPUs (AMD EPYC).", "r²SCAN single point with band energies (20 atoms, 256 k-points, bands at 168 k-points, spin-polarised): 2.4 min on 16 vCPUs (AMD EPYC).", "Together these used 2.2 vCPU-hours."]}}